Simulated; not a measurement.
{"formula": "NiScTeO6", "space_group": "P4_2nm", "property": "dielectric response", "method": {"name": "r²SCAN+U (U = 2.4 eV on Ni) finite displacements for the vibrations and the Born charges, by forces and Berry phases, and HSE06 perturbation theory for the electronic permittivity, at 0 K, in its magnetic order and averaged over that order's domains", "program": "dft", "known_error": "In our tests of this method on magnetic insulators in which HSE06 gave a value, most of them with a U, the electronic permittivity was typically 5% from the measured one (12 crystals, whose mean errors reached 10%), and the static one typically 7% (15, many measured at room temperature, whose mean errors reached 21%)."}, "notes": ["Perturbation theory here doesn't take r²SCAN with spin, so the electronic permittivity is HSE06's, on the same structure.", "The indices and the reflectance, at normal incidence, hold well below the gap and above the vibrations, and the polarisability is by Clausius and Mossotti's relation. A single permittivity is a mean over directions, and the single index and the reflectance follow from the mean electronic permittivity. The principal indices are listed lowest first, and the birefringence is their spread.", "Tensors have x along a and y in the plane of a and b, and a Born tensor is that of the atom at its site's listed position, with a row for each direction of the field. An element's sites are numbered in the structure's order.", "The listed frequencies are harmonic, at Γ and transverse, with each degenerate set given once. Stability away from Γ wasn't calculated.", "The static permittivity is for a cell that keeps its shape, so it leaves out any part from a piezoelectric strain.", "The values leave out spin–orbit coupling.", "The remaining notes are on the crystal's structure and ground state.", "In our tests on oxides, the gap in r²SCAN with a U missed measured ones by 0.5 eV on average, and was about as often too wide as too narrow.", "r²SCAN+U can choose the wrong magnetic order, or give one to a crystal that really has none."], "caution": "Some of these results are doubtful; see the notes after them.", "values": {"static_permittivity": 13.2, "electronic_permittivity": 5.24, "ionic_permittivity": 8.01, "refractive_index": 2.29, "principal_refractive_indices": [2.16, 2.16, 2.526], "birefringence": 0.365, "reflectance_below_the_gap": 0.154, "electronic_polarisability_Å3_per_formula_unit": 13.9, "static_permittivity_tensor": [[13.2, 0, 0], [0, 13.2, 0], [0, 0, 13.3]], "electronic_permittivity_tensor": [[4.67, 0, 0], [0, 4.67, 0], [0, 0, 6.38]], "born_charges_e": [{"site": "Ni", "mean": 2.51, "tensor": [[2.27, -0.59, 0], [-0.59, 2.27, 0], [0, 0, 3.0]]}, {"site": "Sc", "mean": 4.05, "tensor": [[3.76, -0.94, 0], [-0.94, 3.76, 0], [0, 0, 4.64]]}, {"site": "Te", "mean": 6.04, "tensor": [[5.82, -2.04, 0], [-2.04, 5.82, 0], [0, 0, 6.47]]}, {"site": "O1", "mean": -1.87, "tensor": [[-1.67, -0.45, 0.06], [-0.45, -1.67, 0.06], [0.31, 0.31, -2.26]]}, {"site": "O2", "mean": -2.18, "tensor": [[-2.02, -0.65, 0.16], [-0.65, -2.02, 0.16], [0.03, 0.03, -2.51]]}, {"site": "O3", "mean": -2.25, "tensor": [[-2.24, -1.13, -0.12], [-1.13, -2.24, -0.12], [-0.2, -0.2, -2.28]]}], "infrared_active_frequencies_cm-1": [109, 168, 205, 259, 264, 291, 293, 324, 338, 348, 415, 464, 467, 497, 510, 551, 579, 620, 624, 647, 720, 740], "permittivity_that_each_adds": [0.0, 0.19, 0.71, 0.22, 0.13, 1.19, 0.65, 1.38, 0.01, 0.08, 0.11, 0.0, 2.09, 0.01, 0.23, 0.07, 0.0, 0.34, 0.01, 0.57, 0.02, 0.0], "other_optical_frequencies_cm-1": [114, 175, 178, 246, 268, 294, 320, 380, 393, 496, 520, 600, 643, 727, 759], "highest_polar_longitudinal_frequency_cm-1": 762}, "structure": {"cell": {"a": 4.691, "c": 9.043}, "sites": [["Ni", "2a", 0, 0, 0], ["Sc", "2a", 0, 0, 0.3303], ["Te", "2a", 0, 0, 0.6648], ["O", "4c", 0.1815, 0.1815, 0.8337], ["O", "4c", 0.1949, 0.1949, 0.5119], ["O", "4c", 0.2046, 0.2046, 0.1621]], "relaxed_in": "r²SCAN+U (U = 2.4 eV on Ni)", "starting_structure": "a calculated one from the Alexandria database"}, "ground_state": {"method": "r²SCAN+U", "program": "dft", "energy_above_hull_meV_per_atom": 93, "magnetic_order": "antiferromagnetic"}, "notes_on_the_results": {"notes": ["Of the 8.01 that the ions add to the mean permittivity, 2.09 comes from the vibration at 467 cm⁻¹ (kinetic energy 73% O and 10% Te), 1.38 from that at 324 cm⁻¹ (29% Ni, 25% Te, 23% O and 22% Sc) and 1.19 from that at 291 cm⁻¹ (84% O). The lowest vibration that adds 0.1 or more is at 168 cm⁻¹ (53% Ni, 19% Sc and 18% O), and adds 0.19. The polar vibrations' mean frequency, weighted by what each adds and taken over inverse squares, is 321 cm⁻¹.", "The lowest optical vibration's kinetic energy is 54% Te, 29% Sc and 17% O, and the highest one's 98% O.", "Where the gap without exact exchange is narrow or closed, as it is here, HSE06's electronic permittivity can be far off.", "A comparison in PBEsol, with a U of 6.2 eV on Ni, on the crystal relaxed again, gave no result. In PBEsol+U the crystal has no gap, so it screens a steady field completely. That relaxation, and any run in PBEsol with phonons or Berry phases, count in this record's times, but not in its values.", "The remaining notes are on the crystal's structure and ground state.", "In its magnetic order, a distortion strains the crystal by up to 0.9% and shifts atoms by up to 0.05 Å, which is averaged out in the structure that is given.", "The ground state's band edges weren't searched for again with spin–orbit coupling, so its gap with that may be too wide."]}, "run_times": {"this_property": ["r²SCAN+U finite-difference Γ-point phonons with their ground state (36 atoms, 96 k-points, spin-polarised): 59 min on 16 vCPUs (AMD EPYC).", "r²SCAN+U single point with Berry-phase polarisation, 55 runs (36 atoms, 128 k-points, spin-polarised): 62 s to 2.8 min each on 16 vCPUs, summing to 2.0 h.", "HSE06 single point (36 atoms, 24 k-points, spin-polarised): 28 min on 16 vCPUs (AMD EPYC).", "HSE06 DFPT permittivity and Born charges with their ground state (36 atoms, 24 k-points, further k-points of its own for the field's response, spin-polarised): 14 min on 32 vCPUs (AMD EPYC).", "PBEsol+U single point, 2 runs (36 atoms, 24 k-points, spin-polarised): 28 to 30 s each on 4 vCPUs (AMD EPYC).", "PBEsol+U single point (36 atoms, 224 k-points, spin-polarised): 1.9 min on 16 vCPUs (AMD EPYC).", "PBEsol+U search for the lowest filling of the orbitals (36 atoms, 12 k-points, spin-polarised, light settings): 15 min on 4 vCPUs (Intel Xeon).", "PBEsol+U relaxation (36 atoms, 96 k-points, spin-polarised, 11 steps): 2.0 min on 16 vCPUs (AMD EPYC).", "PBEsol+U single point with band energies (36 atoms, 224 k-points, bands at 175 k-points, spin-polarised): 2.9 min on 16 vCPUs (AMD EPYC).", "Together these used 65 vCPU-hours."]}}